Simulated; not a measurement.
{"formula": "Ba2HgSbP", "space_group": "P2_1/m", "property": "refractive index and optical absorption", "method": {"name": "r²SCAN+rVV10 by independent particles, moved to HSE06's gap, without excitons, local fields, phonons or spin–orbit coupling", "program": "dft", "known_error": "In our tests on 54 crystals with direct gaps over 1.2 eV, it missed the refractive index measured below the gap by 3% on average, while Abbe numbers were about a quarter too high, and absorption near the edge was often only half the measured."}, "notes": ["If p, d or f levels of Hg and Sb form a band edge, spin–orbit coupling mixes them, which can brighten a weak or forbidden transition, though not one that parity forbids, and can shrink the spread between polarisations."], "caution": "The crystal's structure or ground state is in some doubt; see the notes after the results.", "values": {"refractive_index_at_long_wavelengths": 3.27, "electronic_permittivity": 10.7, "refractive_index_at_589_nm": 3.54, "refractive_index_at_589_nm_by_polarisation": {"along b": 3.44, "at 53° from a": 3.6, "at 36° from c": 3.69}, "birefringence_at_long_wavelengths": 0.924, "birefringence_at_589_nm": 0.253, "abbe_number": null, "onset_of_direct_absorption_at_1_per_μm_eV": 1.09, "onset_above_band_gap_eV": 0.36, "onset_of_direct_absorption_at_10_per_μm_eV": 1.66, "direct_absorption_at_589_nm_per_μm": 31, "efficiency_of_an_ideal_solar_cell_0.5_μm_thick_by_direct_absorption_percent": 18.3}, "structure": {"cell": {"a": 7.942, "b": 4.709, "c": 9.798, "beta": 106.19}, "sites": [["Ba", "2e", 0.1886, 0.25, 0.3957], ["Ba", "2e", 0.2311, 0.25, 0.9714], ["Hg", "2e", 0.5169, 0.25, 0.7357], ["Sb", "2e", 0.6921, 0.25, 0.303], ["P", "2e", 0.8397, 0.25, 0.8256]], "relaxed_in": "r²SCAN+rVV10", "starting_structure": "a calculated one from the Alexandria database"}, "ground_state": {"method": "r²SCAN+rVV10", "program": "dft", "energy_above_hull_meV_per_atom": 12, "magnetic_order": "none"}, "notes_on_the_results": {"notes": ["Every transition is moved up by 0.29 eV, which makes the least direct gap 0.76 eV, as in HSE06. The band gap in HSE06 is 0.73 eV, and without phonons nothing is absorbed between the two.", "The transition across r²SCAN+rVV10's least direct gap, at Γ, is forbidden or nearly so: its Kane energy 2|p|²/m is under 0.01 eV. The first transition at that point whose mean Kane energy is 1 eV or more lies 0.30 eV higher.", "Direct absorption that is under 1 per μm, but can still matter in a thick piece, begins at the least direct gap of 0.76 eV.", "Some polarisation reaches 1 per μm at 1.06 eV, and at 1.62 eV all of them do, a spread of 0.57 eV. The first polarisation lies along b and the last at 20° from c, 90° apart.", "Up to 8 eV, the mean ε₂, smoothed by 0.1 eV, has peaks of 12 at 2.4 eV and 11 at 3.1 eV.", "Light of 589 nm lies above the direct gap, so the index there is the real part of a complex one, which we haven't tested and which can change fast with the wavelength. The mean index doesn't rise from 656 nm to 486, where it is 4.00 and 3.00, so it has no Abbe number.", "Sunlight (AM1.5G) offers 58.7 mA/cm² above the band gap of 0.73 eV, of which a film 500 nm thick on a mirror, with no reflection at its front, absorbs 44.4. With only the radiative loss of a perfect absorber with that gap, a film's efficiency would be 18.3%.", "Spin–orbit coupling, which is left out, narrows the band gap by 0.07 eV, but hardly changes the least direct one.", "The onsets share the error of HSE06's gap. In our tests on 27 semiconductors to which it gave under 1 eV, HSE06 missed the measured gap by 0.2 eV on average.", "The remaining notes are on the crystal's structure and ground state.", "In r²SCAN+rVV10, a gap as narrow as this crystal's is often half the real one, or less."]}, "run_times": {"this_property": ["HSE06 single point with band energies (10 atoms, 50 k-points, bands at 6 k-points): 37 s on 16 vCPUs (Intel Xeon).", "r²SCAN+rVV10 single point with independent-particle optics (10 atoms, 96 k-points, 48-point k-mesh for the optics, 141 bands, k·p interpolation between the k-points): 57 s on 4 vCPUs (AMD EPYC).", "r²SCAN+rVV10 single point with independent-particle optics (10 atoms, 96 k-points, 1 k-point for the optics, 34 empty bands): 28 s on 4 vCPUs (AMD EPYC).", "Together these used 16 vCPU-minutes."]}}